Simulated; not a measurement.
{"formula": "Cu3Ru4O12", "space_group": "Im-3", "property": "band gap", "method": {"name": "HSE06, without phonons or spin–orbit coupling", "program": "dft", "known_error": "In our tests HSE06 and r²SCAN disagreed on which magnets are half-metals, as on Co₂MnSi and Co₂FeSi, and we have no test of one spin's gap against measurement."}, "notes": ["HSE06 exaggerates a metal's splitting of the spins, and can make a half-metal of one that really has no such gap, or no moments.", "The calculation keeps the crystal's symmetry, so it could miss a gap that needs orbitals or charges to order, or atoms to pair.", "Spin–orbit coupling, which is left out, can open a gap in a partly filled 4d or 5d shell.", "The remaining notes are on the crystal's structure and ground state.", "Without a U, r²SCAN can turn an insulating oxide or halide with moments into a metal.", "r²SCAN can give a metal moments that are too large, or that the real one lacks, and can choose the wrong order."], "caution": "The crystal's structure or ground state is in some doubt; see the notes after the results.", "structure": {"cell": {"a": 7.341}, "sites": [["Cu", "6b", 0, 0.5, 0.5], ["Ru", "8c", 0.25, 0.25, 0.25], ["O", "24g", 0, 0.1783, 0.3156]], "relaxed_in": "r²SCAN", "starting_structure": "a calculated one from the Alexandria database"}, "values": {"band_gap_eV": 0.0, "gap_of_one_spin_eV": 2.88}, "ground_state": {"method": "r²SCAN", "program": "dft", "energy_above_hull_meV_per_atom": 0, "band_gap_eV": 0.0, "magnetic_order": "ferrimagnetic"}, "notes_on_the_results": {"notes": ["It is a half-metal in HSE06: the majority spin has a gap of 2.88 eV, with the Fermi level about 1.3 eV above the gap's lower edge.", "In r²SCAN it is a half-metal too.", "The remaining notes are on the crystal's structure and ground state.", "The Ru ions lie on a symmetry axis and, by a rough count from the net moment, may have their d level partly filled, and no run started from a Jahn–Teller distortion that alternates from ion to ion. So r²SCAN could have missed a gap that needs such a distortion, or an order of the orbitals or charges.", "The ground state leaves out spin–orbit coupling, which is strong on Ru, and can change or remove the moments, and with them the order and any gap."]}, "run_times": {"this_property": ["HSE06 single point with band energies, 2 runs (19 atoms, 5×5×5 k-mesh, bands at 8 k-points, spin-polarised): 11 to 12 min each on 16 vCPUs (AMD EPYC).", "PBEsol+U single point, 4 runs (19 atoms, 3×3×3 k-mesh, spin-polarised): 6 to 16 s each on 4 vCPUs (AMD EPYC), summing to 53 s.", "PBEsol+U search for the lowest filling of the orbitals (19 atoms, 3×3×3 k-mesh, spin-polarised, light settings): 3.1 min on 4 vCPUs (AMD EPYC).", "PBEsol+U single point (19 atoms, 3×3×3 k-mesh, spin-polarised): 8 s on 4 vCPUs (AMD EPYC).", "Together these used 6.4 vCPU-hours."]}}